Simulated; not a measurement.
{"formula": "Mg9Si5", "space_group": "P6_3/m", "property": "vacancy", "of": {"defect": "Mg vacancy", "site": ["Mg", "6h", 0.3457, 0.0719, 0.25], "charge": 0}, "method": {"name": "r²SCAN supercell, relaxed in a fixed cell", "program": "dft", "known_error": "In 25 pure metals the vacancy's energy was 0.3 eV from the measured one on average and up to 1.1 eV off, and five vacancies other than O's in compounds with a gap were 0.2 to 1.1 eV too low; no alloy or metallic compound was checked, and of magnetic compounds only two oxides, whose O vacancies were 0.3 and 0.9 eV too high."}, "notes": ["Those differ slightly, which adds to the error of any difference between the runs, and can by itself fail a check.", "It is in a supercell of 84 atoms that repeats every 12.3 Å.", "In the compound the chemical potential of Mg is at most its element's, and wherever it is lower, the vacancy costs less by as much.", "This functional tends to spread holes that may really be localised, with a distortion and a deep level, and no starting structure was made to localise one.", "Only the neutral defect was calculated, though in a crystal with a gap a charged one may cost less.", "An element's sites are numbered in the order in which the structure lists them."], "caution": "Some of these results are doubtful; see the notes after them.", "values": {"formation_energy_with_its_atom_put_in_its_element_eV": 0.97, "the_same_with_no_atom_moved_eV": 1.59, "element_as": "hcp Mg (space group P6_3/mmc)", "change_of_net_moment_muB": 0.0}, "structure": {"cell": {"a": 7.14, "c": 12.289}, "sites": [["Mg", "6h", 0.3457, 0.0719, 0.25], ["Mg", "12i", 0.0841, 0.6787, 0.0832], ["Si", "2c", "1/3", "2/3", 0.25], ["Si", "4e", 0, 0, 0.1006], ["Si", "4f", "1/3", "2/3", 0.587]], "relaxed_in": "r²SCAN", "starting_structure": "a calculated one from the Materials Project"}, "ground_state": {"method": "r²SCAN", "program": "dft", "energy_above_hull_meV_per_atom": 70, "magnetic_order": "none"}, "notes_on_the_results": {"notes": ["Of the sites that DFT relaxed, the cheapest is Mg1.", "Relaxing moves the nearest atoms: 5 Si by between 0.59 Å inwards and 1.10 Å outwards; 6 Mg by 0.15 to 0.86 Å inwards. The distances that shorten by 0.4 Å or more, to under 3.6 Å, are 6 Mg–Si from 3.48 to 2.66 Å, 1 Mg–Si from 4.70 to 2.80 Å, 1 Mg–Mg from 4.10 to 3.38 Å, 1 Mg–Si from 4.70 to 3.09 Å, 1 Mg–Mg from 4.58 to 3.54 Å and 4 Mg–Si from 4.70 to 3.32 Å. Further out, 2 Si move by 1.5 Å.", "The crystal's gap in r²SCAN is 0.06 eV, and the vacancy leaves 2.0 holes in the valence band or near it. Electrons or holes crowd the band of so small a cell, and an estimate of that, 0.44 eV, has been taken off the energy. Even so, the vacancy's energy can lie 0.5 eV from a lone one's.", "The final run's finer k-points raised the vacancy's energy by 0.16 eV, which is included. The vacancy is set against the supercell relaxed without it, which lies 0.14 eV under the undistorted crystal. A learned potential (PET-OMat) gave DFT its first guesses. It also pushed the atoms around this vacancy to look for other minima, and the lowest that it reached in that way led DFT to the form that counts. Such a search can miss a still lower one. Also relaxed: Mg2, 0.15 eV higher (its largest move is Si's 1.36 Å and its shortest new contact is Mg–Si at 2.68 Å); Mg1 from its first guess, 0.45 eV higher (its largest move is Mg's 0.16 Å).", "The remaining notes are on the crystal's structure and ground state.", "Learned potentials relaxed some other structures of this formula and put them higher, and DFT didn't calculate them, so one may still be lower.", "In r²SCAN, a gap as narrow as this crystal's is often half the real one, or less."]}, "run_times": {"this_property": ["The learned potential PET-OMat, relaxations of a supercell with a vacancy (83 atoms, 2 defect positions): 50 s on 16 vCPUs (AMD EPYC).", "r²SCAN relaxation in a fixed cell, 5 runs (2×2×2 k-mesh): from 47 s (83 atoms, 5 steps) to 1.9 min (84 atoms, 15 steps) on 16 vCPUs (AMD EPYC), summing to 6.7 min.", "r²SCAN single point, 12 runs: from 23 s (83 atoms, 2×2×2 k-mesh) to 1.9 min (83 atoms, 2×2×2 k-mesh, spin-polarised) on 16 vCPUs (AMD EPYC), summing to 14 min.", "r²SCAN single point (28 atoms, 24 k-points): 15 s on 4 vCPUs (AMD EPYC).", "r²SCAN single point (83 atoms, 2×2×2 k-mesh, spin-polarised): 3.9 min on 16 vCPUs (AMD EPYC).", "Together these used 6.8 vCPU-hours.", "Its runs, timed or not, include those on the perfect crystal, but not any shared ones behind its element's energy."]}}